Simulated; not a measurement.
{"formula": "In2SnSe4", "space_group": "P-42m", "property": "band gap", "method": {"name": "HSE06, without phonons or spin–orbit coupling, but for the values that name the coupling", "program": "dft", "known_error": "In our tests on 27 semiconductors to which it gave under 1 eV, HSE06 missed the measured gap by 0.2 eV on average."}, "notes": ["HSE06's band edges were sought on its k-mesh, at points where the ground state's bands lie at or near their edges, and where its own levels pointed to a narrower gap. So a place that symmetry doesn't fix is usually taken from those bands, and is only rough.", "The change that spin–orbit coupling makes to the gap is from HSE06 made self-consistent with it.", "In our tests on 16 gaps under 4 eV, HSE06 with the coupling was 0.2 eV narrower than measured on average, and it can be 1 eV narrower in an ionic crystal.", "Coordinates of k are in the reciprocal axes of the conventional cell."], "structure": {"cell": {"a": 5.786, "c": 6.776}, "sites": [["In", "2e", 0.5, 0, 0], ["Sn", "1b", 0.5, 0.5, 0.5], ["Se", "4n", 0.2235, 0.2235, 0.2366]], "relaxed_in": "r²SCAN+rVV10", "starting_structure": "a calculated one from the Alexandria database"}, "values": {"band_gap_eV": 0.85, "gap_type": "indirect", "valence_top_at": "near k = (0.5, 0.19, 0)", "conduction_bottom_at": "A", "least_direct_gap_eV": 1.52, "least_direct_gap_at": "X", "band_gap_with_spin_orbit_eV": 0.71, "least_direct_gap_with_spin_orbit_eV": 1.5}, "ground_state": {"method": "r²SCAN+rVV10", "program": "dft", "energy_above_hull_meV_per_atom": 133, "band_gap_eV": 0.48, "band_gap_with_spin_orbit_eV": 0.37, "magnetic_order": "none"}, "notes_on_the_results": {"notes": ["The remaining notes are on the crystal's structure and ground state.", "Another structure of this formula, one from Alexandria in space group C2/m, lies 95 meV per atom below the crystal."]}, "run_times": {"this_property": ["HSE06 single point with band energies, 2 runs (7 atoms): 10 s (3×3×3 k-mesh, bands at 4 k-points) and 23 s (64 k-points, bands at 2 k-points) on 16 vCPUs (AMD EPYC).", "HSE06+SOC single point with band energies (7 atoms, 3×3×3 k-mesh, bands at 4 k-points): 76 s on 16 vCPUs (AMD EPYC).", "Together these used 29 vCPU-minutes."]}}